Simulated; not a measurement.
{"formula": "BaNiRhSn2", "space_group": "I-4m2", "property": "plasma frequency and Fermi velocity", "method": {"name": "r²SCAN", "program": "The DFT code and BoltzTraP2 26.3.1", "known_error": "In our tests on 28 metals, its plasma frequencies missed the measured ones by 13% in the median and were mostly too high, most of all in the magnets Fe and FeSn, at 1.7 and 2.6 times the measured."}, "notes": ["BoltzTraP2 interpolated the bands from 387 irreducible k-points. The sums over the Fermi surface are at 300 K, without spin–orbit coupling. The plasma frequency is Drude's, unscreened. All electrons are taken to have one mean free path λ, which isn't calculated. Correlations that make electrons heavier are left out."], "structure": {"cell": {"a": 4.594, "c": 11.403}, "sites": [["Ba", "2a", 0, 0, 0], ["Ni", "2c", 0, 0.5, 0.25], ["Rh", "2d", 0, 0.5, 0.75], ["Sn", "4e", 0, 0, 0.3527]], "relaxed_in": "r²SCAN", "starting_structure": "a calculated one from the Alexandria database"}, "values": {"plasma_frequency_eV": 4.27, "rms_fermi_velocity_1e5_m_per_s": 4.88, "resistivity_times_mean_free_path_1e-16_ohm_m2": 14.2, "lowest_plasma_frequency_eV": 3.66, "highest_plasma_frequency_eV": 4.54, "resistivity_times_mean_free_path_along_best_axis_1e-16_ohm_m2": 11.7, "resistivity_times_mean_free_path_along_worst_axis_1e-16_ohm_m2": 25.5}, "ground_state": {"method": "r²SCAN", "program": "dft", "energy_above_hull_meV_per_atom": 75, "magnetic_order": "none"}, "notes_on_the_results": {"notes": ["The plasma frequency is 4.54 eV in the ab plane and 3.66 along c, with a root mean square of 4.27. On their own k-mesh, these sums have 0.71 states per eV and atom at the Fermi level.", "The resistivity times λ is 11.7 × 10⁻¹⁶ Ω m² in the ab plane and 25.5 along c, with a harmonic mean of 14.2."]}, "run_times": {"this_property": ["r²SCAN single point with band energies, 4 runs (5 atoms, 400 k-points): from 23 s (bands at 65 k-points) to 56 s (bands at 320 k-points) on 4 vCPUs (AMD EPYC), summing to 2.7 min.", "r²SCAN single point with band energies (5 atoms, 400 k-points, bands at 387 k-points): 11 s on 16 vCPUs (AMD EPYC).", "BoltzTraP2, band interpolation and Boltzmann transport, 3 runs (5 atoms, 4 bands): from 7 s (387 irreducible k-points) to 8 s (153 irreducible k-points) on 4 vCPUs (Intel Xeon), summing to 23 s.", "Together these used 15 vCPU-minutes."]}}